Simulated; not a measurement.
{"material": "amorphous Ti₅₁W₂₂Si₁₅Nb₁₂ oxide", "nominal_atomic_percent": {"Nb": 3.66, "O": 69.51, "Si": 4.57, "Ti": 15.55, "W": 6.71}, "how_its_cells_were_made": "The learned potential PET-MAD-S 1.6 cooled 6 melts of about 100 atoms (starting temperature 3100 to 3500 K) at 68 to 76 K/ps, with its pressure corrected to DFT's, to 45% of their starting temperature, and then to 300 K in a few ps. VASP, in r²SCAN+rVV10 without spin, then relaxed each glass's atoms and volume at 0 K. Springs kept the hot anions from pairing. So fast a quench leaves more disorder than a real glass has, and the composition may really crystallise or unmix.", "cell": "Number 3 of 6. One cell's values scatter about the glass's.", "atoms_in_the_cell": {"Nb": 4, "O": 71, "Si": 4, "Ti": 16, "W": 7}, "structure": {"method": "A learned potential's quench, last relaxed in r²SCAN+rVV10 by our DFT code.", "cubic_cell_side_angstrom": 10.873, "positions_angstrom": {"Nb": [[1.75, 9.72, 8.91], [0.58, 8.44, 0.93], [2.45, 6.57, 6.92], [8.36, 3.54, 8.27]], "O": [[1.55, 6.25, 5.29], [5.78, 5.32, 10.5], [2.36, 8.48, 4.29], [4.63, 7.86, 0.07], [6.62, 10.84, 10.21], [3.88, 3.7, 9.0], [6.26, 7.27, 8.55], [0.38, 1.63, 0.48], [5.24, 3.7, 1.75], [1.09, 2.74, 5.05], [10.72, 9.41, 8.27], [5.14, 4.06, 6.22], [6.32, 4.94, 3.99], [6.23, 2.18, 3.88], [8.18, 3.61, 6.33], [10.1, 8.0, 6.0], [7.06, 9.13, 1.27], [9.4, 9.57, 4.03], [3.09, 0.03, 1.44], [10.8, 0.36, 5.59], [7.61, 4.95, 1.76], [1.16, 5.85, 8.3], [3.24, 5.47, 0.4], [1.11, 2.09, 7.66], [1.9, 2.15, 2.43], [8.2, 0.81, 5.15], [1.29, 4.93, 2.99], [6.71, 10.57, 3.34], [4.26, 6.58, 6.12], [0.29, 6.35, 0.47], [3.62, 3.76, 4.16], [8.79, 4.5, 9.97], [5.6, 0.28, 5.66], [9.93, 1.13, 3.17], [1.48, 7.91, 10.03], [7.02, 6.18, 6.03], [5.19, 1.06, 8.26], [3.52, 9.46, 9.29], [0.14, 7.46, 2.96], [2.47, 4.34, 6.9], [2.59, 0.28, 4.32], [1.07, 10.05, 10.8], [7.92, 6.88, 0.21], [3.46, 1.71, 6.34], [6.94, 4.63, 8.28], [9.68, 8.82, 0.75], [3.7, 6.21, 3.37], [9.04, 0.44, 0.38], [3.16, 2.6, 0.32], [4.91, 9.06, 7.28], [3.46, 6.56, 8.84], [5.86, 2.53, 10.32], [9.47, 5.88, 4.86], [7.75, 8.87, 6.83], [6.09, 8.28, 4.74], [5.88, 6.97, 2.11], [8.39, 9.12, 9.3], [0.97, 9.79, 2.4], [2.38, 10.59, 7.13], [10.09, 3.63, 1.53], [10.17, 3.98, 7.76], [4.39, 9.2, 2.77], [2.4, 7.68, 1.76], [2.29, 0.77, 9.51], [8.17, 7.33, 2.96], [0.89, 4.19, 10.06], [9.12, 6.79, 8.33], [8.36, 3.69, 3.77], [7.76, 2.27, 1.55], [7.76, 1.79, 8.68], [2.01, 8.21, 7.42]], "Si": [[7.41, 6.55, 1.72], [6.68, 0.76, 4.55], [9.6, 0.24, 4.51], [6.34, 1.32, 9.39]], "Ti": [[4.7, 5.23, 4.85], [10.28, 4.76, 0.18], [9.63, 7.77, 4.08], [9.69, 1.82, 1.55], [6.14, 8.88, 3.01], [1.52, 1.11, 6.19], [4.6, 7.95, 9.16], [7.15, 5.99, 9.62], [1.89, 6.75, 3.57], [0.99, 3.84, 8.16], [6.17, 7.89, 6.47], [1.87, 6.08, 10.03], [4.38, 0.04, 6.97], [4.61, 3.82, 10.65], [4.05, 6.81, 1.44], [3.91, 3.26, 7.21]], "W": [[2.12, 1.16, 0.39], [8.11, 9.83, 0.02], [1.95, 3.4, 3.64], [8.01, 4.92, 5.09], [2.64, 9.87, 3.14], [9.34, 8.36, 7.59], [6.81, 3.4, 2.55]]}}, "density": {"method": "The volume that VASP's r²SCAN+rVV10 gave after the learned potential's quench.", "known_error": "It was 4% from the measured density (root mean square) in 45 oxide glasses and dense films.", "g_per_cm3": 4.74}, "thermal_conductivity": {"method": "Calculated by the harmonic theory of Allen and Feldman, in r²SCAN+rVV10 without spin, by our plane-wave PAW DFT code. That relaxed the cell's atoms again at its volume, to 0.003 eV/Å, and found its force constants by perturbation theory, at 500 eV and Γ. They were interpolated to 4×4×4 wavevectors, with the long-ranged forces of the Born charges. A mode's diffusivity sums its couplings to the others by the heat flux, and we gave that sum's delta function a Gaussian's standard deviation of 1.2 meV, which is four spacings of the lower half of the modes. The modes have Bose–Einstein statistics, and the structure is frozen at every temperature. Anharmonicity, the long free paths of sound waves, any electrons' heat and a film's interfaces are left out.", "known_error": "It usually reads low, and it failed its check on films. For about 55 bulk oxide glasses at room temperature, it gave a median 0.8 of the measured value, and 0.65 to 1.1 for eight in ten. About a quarter of those were measured as diffusivities, which we multiplied by our own heat capacities. For 19 oxide and nitride films the median was 0.8 too, but that range was 0.5 to 1.6, and it predicted the changes between one laboratory's films no better than assuming none. In–Zn and In–Ga–Zn oxides read 0.45 to 0.75, and no oxide of Hf or Zr could be checked. Other temperatures are nearly unchecked, and the cold values can be much lower still, as Si₃N₄'s was at 100 K.", "at_300_k_w_per_m_k": 0.903, "along_x_y_and_z_at_300_k_w_per_m_k": [0.881, 0.886, 0.942], "by_temperature_w_per_m_k": {"100 K": 0.434, "150 K": 0.614, "200 K": 0.742, "250 K": 0.834, "300 K": 0.903, "400 K": 0.993, "500 K": 1.05, "600 K": 1.08}}, "dielectric_response": {"method": "Perturbation theory in r²SCAN+rVV10 by our DFT code, on a shifted 2×2×2 mesh, with the ions' part from the harmonic modes at Γ. One soft mode can dominate that part in a cell.", "known_error": "These weren't themselves checked against measurements. In 356 oxide cells both constants were a median 2% above those of a method in VASP, whose static constant erred by about 25% against measured oxides. That one was 1.6 to 1.8 times too high for five of nine films with much La or Zr, and only 0.4 to 0.6 of the four highest measured constants, those of Nb₂O₅, SrTa₂O₆, LaLuO₃ and a bismuth borate.", "electronic_dielectric_constant": 4.71, "static_dielectric_constant": 21.0, "mean_born_charges_e": {"Nb": 6.27, "O": -2.42, "Si": 4.31, "Ti": 5.37, "W": 6.19}}, "run_times": ["r²SCAN+rVV10 relaxation, perturbation theory with a field and Allen–Feldman sums in our DFT code (102 atoms): 620 s on 16 vCPUs (AMD EPYC)."]}